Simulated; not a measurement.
{"formula": "Rb3TlBi2Se6", "space_group": "C2/m", "property": "orbital make-up of the electronic states", "method": {"name": "r²SCAN+rVV10, with Löwdin's projections of the states", "program": "our DFT code", "known_error": "In our tests on 61 crystals, our DFT code and VASP agreed within 0.05 eV on a centre and 1 point on a share nine times in ten, but another choice of orbitals often changes a share by 10 to 60% of itself, and typically moves a centre by 0.1 eV, or by 0.3 for an early metal's d and 0.7 for a metal's p."}, "notes": ["Our DFT code projects the states on free atoms' orbitals, made orthogonal by Löwdin's method, and our own script averages over energy, so counts and shares are approximate.", "A shell's centre is the mean energy of the middle 80% of its filled states, over all its element's atoms, and its marks are the means around their 10% and 90% points. Its count includes its share of the bonds, so a formally empty shell has one too.", "Energies are from the valence-band top, and states are counted down to −17 eV. A shell may have gaps between its marks, so its centre is a mean and needn't be a level. Weight in a distant band can pull a mark far out, and the centre too.", "The shares of the highest filled and the lowest empty state are means over any states that are degenerate with them. Those within 0.3 eV can differ, since a flatter band nearby can outweigh that state.", "The rest of the states lies in shells that aren't named, such as most elements' outer s, or in no orbital, as between the atoms. Most metals' empty p shells aren't projected on, so their neighbours' counts and shares take in part of that weight.", "These states are calculated without spin–orbit coupling, which would split Bi 6p, Rb 4p, Se 4p and Tl 6p.", "The remaining notes are on the crystal's structure and ground state.", "Without spin–orbit coupling, a narrow gap in r²SCAN+rVV10 of a compound of Sb, Te, Hg or Tl can be too wide as well as too narrow."], "structure": {"cell": {"a": 7.377, "b": 12.769, "c": 8.313, "beta": 107.22}, "sites": [["Rb", "2a", 0, 0, 0], ["Rb", "4g", 0, 0.3304, 0], ["Tl", "2d", 0, 0.5, 0.5], ["Bi", "4h", 0, 0.1662, 0.5], ["Se", "4i", 0.2418, 0, 0.7032], ["Se", "8j", 0.2299, 0.3371, 0.7015]], "relaxed_in": "r²SCAN+rVV10", "starting_structure": "a calculated one from the Alexandria database"}, "values": {"filled_shells": {"Rb 4p": {"electrons_per_atom": 6.0, "centre_eV": -10.65, "lower_mark_eV": -11.0, "upper_mark_eV": -10.4}, "Tl 6s": {"electrons_per_atom": 1.2, "centre_eV": -5.59, "lower_mark_eV": -9.5, "upper_mark_eV": -5.4}, "Tl 6p": {"electrons_per_atom": 1.5, "centre_eV": null, "lower_mark_eV": null, "upper_mark_eV": -1.4}, "Bi 6s": {"electrons_per_atom": 2.0, "centre_eV": -9.66, "lower_mark_eV": -12.9, "upper_mark_eV": -3.0}, "Bi 6p": {"electrons_per_atom": 2.2, "centre_eV": null, "lower_mark_eV": null, "upper_mark_eV": -1.8}, "Se 4p": {"electrons_per_atom": 4.8, "centre_eV": -1.47, "lower_mark_eV": -3.9, "upper_mark_eV": -0.3}}, "shares_within_0.3_eV_of_the_valence_band_top_percent": {"Se 4p": 86, "Bi 6s": 10, "the rest": 3}, "shares_within_0.3_eV_of_the_conduction_band_bottom_percent": {"Se 4p": 56, "Tl 6s": 33, "Bi 6p": 2, "the rest": 9}, "shares_of_the_highest_filled_state_percent": {"Se 4p": 87, "Bi 6s": 11, "the rest": 2}, "shares_of_the_lowest_empty_state_percent": {"Se 4p": 51, "Tl 6s": 34, "Bi 6p": 4, "Tl 6p": 1, "the rest": 10}}, "ground_state": {"method": "r²SCAN+rVV10", "program": "our DFT code", "energy_above_hull_meV_per_atom": 42, "magnetic_order": "none"}, "notes_on_the_results": {"notes": ["Part of Tl 6p lies far down, among the s bands, which pull its lower mark down to −12.5 eV, and can pull its centre too, which comes out at −5.08 eV, so neither is given as a value.", "Part of Bi 6p lies far down, among the s bands, which pull its lower mark down to −9.7 eV, and can pull its centre too, which comes out at −3.27 eV, so neither is given as a value.", "The highest energy at which Rb 4p holds most of the states is −10.28 eV, with no empty range between that and the next filled states."]}, "run_times": {"this_property": ["Our DFT code, r²SCAN+rVV10 single point with density of states (12 atoms, 4×4×4 k-mesh, 567-point k-mesh for the density of states): 51 s on 16 vCPUs (Intel Xeon)."]}}